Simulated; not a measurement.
{"formula": "In2VF6", "space_group": "P2_1/c", "property": "surface energy and band edges", "of": {"face": "(0 1 1)", "terminations": ["half a plane of F, with F at 0.09 Å and In at 0.21 Å beneath it as cut", "half a plane of F, with F at 1.43 Å beneath it as cut"]}, "method": {"name": "r²SCAN on a slab", "program": "dft"}, "notes": ["The cut leaves half of one plane on each side, and a face that ends in a whole plane can have very different values.", "The cut breaks 3.3 In–In (3.04 Å), 2.5 In–F (2.26 Å) and 0.8 V–F (1.91 Å) bonds per nm², for the two new faces together.", "The slab's two sides differ, so its energy and stress are their means, and any pair of numbers is in the order of the terminations.", "The slab is bare and stoichiometric. A learned potential (PET-OMat) chose its cut and starting positions, from which r²SCAN relaxed it, with its middle held.", "The remaining notes are on the crystal's structure and ground state.", "r²SCAN can choose the wrong magnetic order, or give one to a crystal that really has none."], "caution": "Some of these results are doubtful; see the notes after them.", "values": {"mean_surface_energy_J_per_m2": null, "ionisation_energy_eV": null, "electron_affinity_eV": null}, "structure": {"cell": {"a": 5.851, "b": 7.597, "c": 8.678, "beta": 127.64}, "sites": [["In", "4e", 0.2199, 0.0347, 0.7165], ["V", "2a", 0, 0, 0], ["F", "4e", 0.0531, 0.6393, 0.7022], ["F", "4e", 0.2571, 0.1733, 0.1866], ["F", "4e", 0.3291, 0.5989, 0.5148]], "relaxed_in": "r²SCAN", "starting_structure": "a calculated one from the Alexandria database", "slab": {"atoms": 108, "thickness_A": 15.3, "surface_cell": {"a": 11.53, "b": 12.08, "gamma": 120.6}}}, "ground_state": {"method": "r²SCAN", "program": "dft", "energy_above_hull_meV_per_atom": 93, "magnetic_order": "antiferromagnetic"}, "notes_on_the_results": {"notes": ["More than 3.5 Å below the face, neighbouring atoms move 1.7 Å against each other as the slab relaxes, so it may no longer be a piece of this crystal. So its figures are unreliable, and none is given as a value.", "In r²SCAN+U (U = 1 eV on V) the crystal has a gap of 0.45 eV. Here it's relaxed and cut without the U, which our slabs keep only for closed shells, or for magnets with a clear gap. The slab's d or f electrons may still have settled in other orbitals than the crystal's, which isn't checked directly.", "The remaining notes are on the crystal's structure and ground state.", "Without a U, the gap in r²SCAN of a compound with moments on an open d shell can be several times too narrow."], "on_the_method": {"known_error": "None applies, since it gives no value."}}, "run_times": {"this_property": ["The learned potential PET-OMat, first guess at the structure, which DFT may not use (36 atoms): 9 s on 4 vCPUs (AMD EPYC).", "The learned potential PET-OMat, screening and relaxations of candidate slabs, 5 runs: from 11 s (at most 96 atoms) to 16 min (at most 200 atoms, 8 faces) on 16 vCPUs (AMD EPYC), summing to 31 min.", "r²SCAN single point, 14 runs (spin-polarised): from 31 s (36 atoms, 60 k-points) to 71 min (108 atoms, 40 k-points, cell with vacuum) on 16 vCPUs, summing to 3.3 h.", "r²SCAN single point, 2 runs (spin-polarised, cell with vacuum): 21 min (108 atoms, 40 k-points) and 32 min (144 atoms, 25 k-points) on 32 vCPUs (Intel Xeon).", "r²SCAN relaxation in a fixed cell, 6 runs (spin-polarised, cell with vacuum): from 4.7 min (108 atoms, 12 k-points, 6 steps) to 53 min (72 atoms, 20 k-points, 16 steps) on 16 vCPUs, summing to 2.0 h.", "r²SCAN relaxation in a fixed cell (180 atoms, 12 k-points, spin-polarised, cell with vacuum, 35 steps): 88 min on 32 vCPUs (Intel Xeon).", "r²SCAN single point with band energies, 3 runs (spin-polarised): from 14 s (36 atoms, 18 k-points, bands at 1 k-point) to 66 min (180 atoms, 25 k-points, bands at 14 k-points, cell with vacuum) on 16 vCPUs, summing to 68 min.", "HSE06 single point with band energies, 3 runs (36 atoms, 18 k-points, spin-polarised): from 2.6 min to 3.5 min (both of those: bands at 1 k-point) on 32 vCPUs (Intel Xeon), summing to 8.8 min.", "PBEsol+U single point, 2 runs (36 atoms, 6 k-points, spin-polarised): 10 to 42 s each on 4 vCPUs.", "PBEsol+U search for the lowest filling of the orbitals (36 atoms, 6 k-points, spin-polarised, light settings): 2.0 min on 4 vCPUs (AMD EPYC).", "Together these used 191 vCPU-hours.", "These runs were for 4 cuts of its faces together."]}}